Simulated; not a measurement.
{"formula": "FeInO3", "space_group": "Pnma", "property": "magnetic ground state among collinear orders", "method": {"name": "r²SCAN+U (U = 2.5 eV on Fe)", "program": "dft", "known_error": "On oxides and halides with a U in our tests, it told rightly whether a magnet has a net moment or is an antiferromagnet in 158 of 184, missed measured ordered moments by 0.3 μB on average, and gave an order to 10 of 11 that really have none. Its competing phases and elements may have used any of our builds. Put on one zero, their energies agreed within 0.13 meV per atom in nine of ten, but about one magnetic run in fifty ended in another state."}, "notes": ["The moments are spins alone, and a site's is that within a sphere whose radius is about 0.4 of its atom's shortest bond.", "In our tests on oxides, the gap in r²SCAN with a U missed measured ones by 0.5 eV on average, and was about as often too wide as too narrow."], "caution": "Some of these results are doubtful; see the notes after them.", "values": {"magnetic_order": "antiferromagnetic", "kind_of_order_is_decided_in_this_method": true, "net_moment_μB_per_formula_unit": 0.0, "site_moments_μB": {"Fe": [3.95, -3.95]}, "list_of_orders": [{"order": "the ground state's order (spins opposed in all of the Fe–Fe pairs at 3.75 Å, all at 3.88 Å and none at 5.20 Å)", "energy_meV_per_magnetic_atom": -180}, {"order": "spins opposed in all of the Fe–Fe pairs at 3.75 Å, half at 3.88 Å and none at 5.20 Å", "energy_meV_per_magnetic_atom": -158}, {"order": "spins opposed in all of the Fe–Fe pairs at 3.75 Å, none at 3.88 Å and none at 5.20 Å", "energy_meV_per_magnetic_atom": -137}, {"order": "spins opposed in half of the Fe–Fe pairs at 3.75 Å, all at 3.88 Å and none at 5.20 Å", "energy_meV_per_magnetic_atom": -119}, {"order": "parallel spins", "energy_meV_per_magnetic_atom": 0}]}, "structure": {"cell": {"a": 5.408, "b": 7.745, "c": 5.181}, "sites": [["Fe", "4a", 0, 0, 0], ["In", "4c", 0.0618, 0.25, 0.4769], ["O", "4c", 0.4368, 0.25, 0.6313], ["O", "8d", 0.1954, 0.5704, 0.6922]], "relaxed_in": "r²SCAN+U (U = 2.5 eV on Fe)", "starting_structure": "a calculated one from the Alexandria database"}, "ground_state": {"method": "r²SCAN+U", "program": "dft", "energy_above_hull_meV_per_atom": 59}, "notes_on_the_results": {"notes": ["By their coarse meshes of k-points, the list's energies can be several meV off.", "Another structure of this formula, a measured one (COD 2009424) in space group P6_3/mmc, lies 47 meV per atom below the crystal.", "Spins are opposed in all of the Fe–Fe pairs at 3.74 Å and in all at 3.87 Å. The spins form alternating (110) layers, 2.2 Å apart.", "This is the lowest state found from 18 collinear starts. The list's distances and energies, per Fe, are from rougher runs with fewer k-points, on the structure relaxed from parallel spins. With the two compared states relaxed and with the full k-points, this state lies 183 meV per Fe below parallel spins. The list leaves out further states, from −118 up."]}}